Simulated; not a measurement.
{"formula": "ZrCo4Sn", "space_group": "F-43m", "property": "magnetic ground state among collinear orders", "method": {"name": "r²SCAN", "program": "dft", "known_error": "On metals of V to Ni other than oxides and halides in our tests, it told rightly whether a magnet has a net moment or is an antiferromagnet in 82 of 96, made strong magnets' net moments 14% too large on average, and gave moments to 13 of 22 that have no magnetic order. Its competing phases and elements may have used any of our builds. Put on one zero, their energies agreed within 0.13 meV per atom in nine of ten, but about one magnetic run in fifty ended in another state."}, "notes": ["The moments are spins alone, and a site's is that within a sphere whose radius is about 0.4 of its atom's shortest bond.", "The values with spin–orbit coupling rest on a further run, with no atom moved and the spins started along c. All the others leave it out.", "Moments that are too large can reverse the polarisation's sign, as they do in iron.", "r²SCAN puts the magnetic metals Cr, Fe and Co too low in energy beside many of their compounds, so one that has been made can seem unstable, most of all where that element is among its competing phases.", "In our tests r²SCAN made most magnetic metals' net moments too large, a few by over half. A weak moment can be several times too large, and even a large one may not be real."], "caution": "Some of these results are doubtful; see the notes after them.", "values": {"magnetic_order": "ferromagnetic", "kind_of_order_is_decided_in_this_method": true, "net_moment_μB_per_formula_unit": 6.03, "magnetisation_T": 0.84, "site_moments_μB": {"Zr": -0.39, "Co": 1.74, "Sn": 0.06}, "spin_polarisation_at_fermi_level_percent": -97, "with_spin_orbit": {"sizes_of_spin_moments_μB": {"Zr": 0.39, "Co": 1.74}, "net_spin_moment_μB_per_formula_unit": 6.04}, "without_it_on_the_same_k_points": {"sizes_of_spin_moments_μB": {"Zr": 0.39, "Co": 1.74}, "net_spin_moment_μB_per_formula_unit": 6.05}, "list_of_orders": [{"order": "parallel spins", "energy_meV_per_magnetic_atom": 0}, {"order": "spins opposed in none of the Co–Co pairs at 2.42 Å and half at 2.48 Å", "energy_meV_per_magnetic_atom": 64}, {"order": "spins opposed in none of the Co–Co pairs at 2.42 Å and 2/3 at 2.48 Å", "energy_meV_per_magnetic_atom": 82}, {"order": "spins opposed in half of the Co–Co pairs at 2.42 Å and none at 2.48 Å", "energy_meV_per_magnetic_atom": 88}]}, "structure": {"cell": {"a": 6.939}, "sites": [["Zr", "4a", 0, 0, 0], ["Co", "16e", 0.6265, 0.6265, 0.6265], ["Sn", "4c", 0.25, 0.25, 0.25]], "relaxed_in": "r²SCAN", "starting_structure": "a calculated one from the Alexandria database"}, "ground_state": {"method": "r²SCAN", "program": "dft", "energy_above_hull_meV_per_atom": 103}, "notes_on_the_results": {"notes": ["By their coarse meshes of k-points, the list's energies can be several meV off.", "The polarisation is averaged over about 0.1 eV, and is negative since it favours the minority spin.", "The opposed moments on Zr are too small to count in the order's name, and over 0.5 μB they would make it ferrimagnetic.", "This is the lowest state found from nine collinear starts. The list's distances and energies, per Co, are from rougher runs with fewer k-points, on the structure relaxed from parallel spins. With the two compared states relaxed and with the full k-points, the best other state (spins opposed in half of the pairs at 2.42 Å and none at 2.48 Å) lies 52 meV per Co higher. The list leaves out further states, from +146 up.", "The best other state, which lay at +88 meV per Co in the rougher runs, has relaxed into a structure that differs from the ground state's by a strain of up to 3.3% and shifts of up to 0.09 Å. A start with parallel spins that is relaxed from there reaches no clearly lower form."]}}